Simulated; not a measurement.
{"material": "amorphous W₇₂Ti₂₈", "nominal_atomic_percent": {"Ti": 28.0, "W": 72.0}, "how_its_cells_were_made": "The learned potential PET-MAD-S 1.6 cooled 6 melts of about 100 atoms (starting temperature 2800 to 3300 K) at 23 to 210 K/ps, with its pressure corrected to DFT's, to 45% of their starting temperature, and then to 300 K in a few ps. VASP, in r²SCAN at one k-point, without spin, then relaxed each glass's atoms and volume at 0 K. So fast a quench leaves more disorder than a real glass has, and the composition may really crystallise or unmix.", "remarks": ["Some of these results are doubtful; see the notes after them."], "cells": 5, "density": {"method": "The volume that VASP's r²SCAN gave after the learned potential's quench.", "known_error": "Against 31 measured amorphous metals it was 3% high on average, and its root-mean-square error in a change was 9%.", "g_per_cm3": 14.7}, "resistivity": {"method": "Calculated by the Kubo–Greenwood formula, in r²SCAN without spin, by our plane-wave PAW DFT code, at 500 eV on a shifted 3×3×3 mesh. The formula's delta function is broadened to a half-width of 0.1 eV at 1/e of its height. The cells' conductivities are averaged over the axes and then over the cells. The structure is VASP's relaxed one, with no thermal motion, so the temperature enters only by the Fermi function. Spin–orbit coupling, localisation beyond the cell, and a real sample's impurities, voids and surfaces are left out.", "known_error": "It narrowly missed our bar on 93 measured amorphous metals with under 40% of Mn, Fe and Co. It was about 10% low on average, and the root-mean-square error of the logarithm was 26% (32% among films), against 53% for one constant. By a split made afterwards, the 71 that are based on transition metals give 21% against 28%, with 83% of clearly different pairs in the right order, where our bar is 85%. All ten that measure over 300 µΩ cm came out at 0.4 to 0.7 of that. Only one of the 93 held nitrogen, and none was a boride or phosphide of an early transition metal.", "numerical_tests": "In tests on other cells, a 4×4×4 mesh moved seven resistivities by −2 to +7%. In PBEsol, 200 atoms moved three glasses' by about 1%, and raised a better conductor's by 19%. Our own sum on VASP's matrix elements agreed within 3% in three cells, in r²SCAN and PBEsol.", "cautions": ["Some of these results are doubtful; see the notes after them."], "at_300_k_microohm_cm": 143.0, "its_standard_error_over_the_cells": 3.0, "by_cell_microohm_cm": {"1": 138.0, "2": 136.0, "3": 140.0, "4": 151.0, "5": 152.0}, "at_other_broadenings_microohm_cm": {"0.05 eV": 150.0, "0.2 eV": 143.0, "0.4 eV": 138.0}, "notes_on_the_results": {"cautions": ["In cells 1, 2, 4 and 5, Bragg reflections are stronger than in most of our glasses, and such partial order can lower the resistivity.", "In cells 4 and 5, the program found no broadening at which the conductivity is level at 300 K.", "Among the checked alloys that were calculated at 100 to 200 µΩ cm, one constant did as well as this method (22%), so a small difference from another such alloy may not be real."]}}, "thermal_conductivity": {"method": "The electrons' part is from the same Kubo–Greenwood sums, in r²SCAN without spin, by our plane-wave PAW DFT code. The vibrations' part is by the harmonic theory of Allen and Feldman, in r²SCAN without spin, by our plane-wave PAW DFT code. That relaxed the atoms of cells 1 and 2 again, and found the force constants by perturbation theory, at 500 eV and Γ with the levels smeared by 0.2 eV. They were interpolated to 4×4×4 wavevectors, and the theory's delta function was given a standard deviation of 0.48 to 0.49 meV. The structure is frozen at every temperature. Anharmonicity and the long free paths of sound waves are left out.", "known_error": "It failed our check on 17 totals from laboratories, with a root-mean-square error of the logarithm of 44%, against 42% for a guess from one resistivity for all. Without one paper's three Fe–Sn films, whose values are indirect, those are 27 and 39%. By a split made afterwards, the seven non-magnetic ones, all bulk glasses of Zr or Pd, give 9 and 15%, but are too few to judge by. The electrons' part has the resistivity's error. In five non-magnetic glasses the vibrations' part was 0.4 to 0.8 of what the measured total leaves after the Wiedemann–Franz law. Only room temperature was compared.", "total_at_300_k_w_per_m_k": 5.58, "electrons_part_at_300_k_w_per_m_k": 5.09, "their_lorenz_number_v2_per_k2": 2.42e-08, "vibrations_part_at_300_k_w_per_m_k": 0.5, "total_by_temperature_w_per_m_k": {"100 K": 2.12, "150 K": 3.02, "200 K": 3.88, "250 K": 4.73, "300 K": 5.58, "400 K": 7.29, "500 K": 9.01, "600 K": 10.7}}, "thermopower": {"method": "The same Kubo–Greenwood sums, in r²SCAN without spin, by our plane-wave PAW DFT code.", "known_error": "It isn't converged in the mesh or the broadening, and halving or doubling that flipped its sign in about a third of 270 alloys. In three papers' nine glasses, eight of them based on Ca or Ga, its sign was right, and its root-mean-square error was 4 µV/K, against 6 for guessing zero. It didn't follow their changes with composition.", "at_300_k_microvolt_per_k": 1.2, "its_standard_error_over_the_cells": 2.0, "at_other_broadenings_microvolt_per_k": {"0.05 eV": 0.0, "0.2 eV": 1.6}}, "density_of_states": {"method": "Our sums over the same levels, in r²SCAN without spin, by our plane-wave PAW DFT code, each broadened by exp(−x²/s²) with s = 0.15 eV, and counting both spins.", "known_error": "It wasn't checked against measurements. A measured Sommerfeld coefficient is larger than the bare one, by the electrons' coupling to vibrations and spins.", "at_the_fermi_level_per_ev_and_atom": 0.81, "bare_sommerfeld_coefficient_mj_per_k2_and_mole_of_atoms": 1.9, "by_depth_below_the_fermi_level_per_ev_and_atom": {"0.5 eV": 0.94, "1 eV": 1.07, "1.5 eV": 1.18, "2 eV": 1.22, "2.5 eV": 1.22, "3 eV": 1.01, "3.5 eV": 0.73, "4 eV": 0.74, "4.5 eV": 0.77, "5 eV": 0.66, "5.5 eV": 0.31, "6 eV": 0.17, "6.5 eV": 0.15, "7 eV": 0.09, "7.5 eV": 0.08, "8 eV": 0.04}}, "thermodynamics": {"method": "Our harmonic sums over the modes of cells 1 and 2, in r²SCAN without spin, by our plane-wave PAW DFT code, at constant volume and with no part for electrons or spins.", "known_error": "They weren't checked against measurements. They leave out anharmonicity, expansion, the glass transition and the configurational entropy.", "heat_capacity_j_per_g_k": {"100 K": 0.113, "150 K": 0.14, "200 K": 0.152, "250 K": 0.158, "300 K": 0.162, "400 K": 0.166, "500 K": 0.168, "600 K": 0.169}, "vibrational_entropy_at_300_k_j_per_k_and_mole_of_atoms": 35.5, "zero_point_energy_mev_per_atom": 29.2}, "notes_on_the_results": {"remarks": ["4 of the 6 melts showed Bragg peaks at first, and ended amorphous only when cooled again, faster.", "1 of the 6 melts ended with crystallites or stacked layers, and is left out."]}, "run_times": ["r²SCAN ground state and Kubo–Greenwood sums in our DFT code, 5 runs (100 atoms): 326 to 358 s each on 16 vCPUs (AMD EPYC).", "r²SCAN relaxation, perturbation theory and Allen–Feldman sums in our DFT code, 2 runs (100 atoms): 828 to 909 s each on 16 vCPUs (AMD EPYC)."]}